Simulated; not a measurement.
{"formula": "K2SnSe3", "space_group": "P-1", "property": "large polarons", "method": {"name": "r²SCAN+rVV10, by Fröhlich's model and Feynman's solution of it, from the band masses, the Born charges and the vibrations at Γ, with the response to a field in r²SCAN", "program": "dft", "known_error": "In our tests on six simple semiconductors and halides, the electrons' coupling lay within 20% of the value that follows from measurements in five (listed by Devreese, arXiv:cond-mat/0004497) and was half of it in CuCl (whose measured phonon we took from memory), and holes, edges of d or f bands and compounds of Pb, Bi or Po weren't tested."}, "notes": ["Spin–orbit coupling is left out. Where an edge is made of the levels of Sn or Se, other than s levels, it can change that carrier's mass severalfold, and the other values change with the mass.", "Masses are in electron masses, at the polar phonons' energy from each band edge, and α is the Fröhlich coupling. The model leaves out short-range forces, which can trap a carrier whatever its α.", "Here k is in the reciprocal vectors of the cell that is given.", "The remaining notes are on the crystal's structure and ground state.", "A real form can lie above another if it is made at high pressure or temperature. DFT can also misrank two forms, as r²SCAN puts rutile above anatase, and hcp Co above bcc.", "The gap in r²SCAN+rVV10 is typically 20 to 30% too narrow, by our tests."], "caution": "Some of these results are doubtful; see the notes after them.", "values": {"electron_frohlich_coupling": 1.66, "electron_polaron_binding_meV": 34, "electron_polaron_mass_m_e": 0.54, "hole_frohlich_coupling": 3.88, "hole_polaron_binding_meV": 83, "hole_polaron_mass_m_e": null, "mean_longitudinal_polar_phonon_meV": 20}, "structure": {"cell": {"a": 6.83, "b": 7.545, "c": 8.573, "alpha": 75.65, "beta": 75.42, "gamma": 67.86}, "sites": [["K", "2i", 0.1094, 0.2087, 0.1071], ["K", "2i", 0.3673, 0.5247, 0.3121], ["Sn", "2i", 0.3464, 0.065, 0.6908], ["Se", "2i", 0.1438, 0.4097, 0.7123], ["Se", "2i", 0.2698, 0.9448, 0.4578], ["Se", "2i", 0.3616, 0.8067, 0.9356]], "relaxed_in": "r²SCAN+rVV10", "starting_structure": "a calculated one from the Materials Project"}, "ground_state": {"method": "r²SCAN+rVV10", "program": "dft", "energy_above_hull_meV_per_atom": 8, "magnetic_order": "none"}, "notes_on_the_results": {"notes": ["ε∞ is 4.31 and ε₀ is 7.54, and 1/ε∞ − 1/ε₀, as a mean over directions, is 0.0991. The longitudinal polar modes that screen most lie between 14 and 34 meV.", "Electrons, at Γ: the conductivity mass is 0.39, and α uses ⟨√m⟩² = 0.40. Summed over the polar modes, α is 1.66, and with a mean phonon of 20 meV the length √(ħ/2mω) is 22.0 Å. The polaron is bound by 33.7 meV, and its mass is 0.54. Another valley at a point near k = (0.42, 0.47, −0.02), 0.13 eV further from the gap, is left out.", "Holes, at Γ: the conductivity mass is 1.2, and α uses ⟨√m⟩² = 2.2. Summed over the polar modes, α is 3.88, and with a mean phonon of 20 meV the length √(ħ/2mω) is 9.3 Å. The polaron is bound by 83.3 meV, and its mass is 28. With the band's anisotropy, the coupling is taken to add to the polaron's mass as α = 7.68 would in a round band. By direction and band, the masses run from about 0.33 to 11 or more, so one mass stands for them only roughly. The polaron's mass counts as no value, since at so strong a coupling it rises steeply with any error in α, and the carrier may trap itself.", "The remaining notes are on the crystal's structure and ground state.", "The crystal lies 8 meV per atom above another structure of this formula, one built by analogy with a form of K₂SnTe₃, in space group Cmce."]}, "run_times": {"this_property": ["r²SCAN+rVV10 finite-difference Γ-point phonons with their ground state (12 atoms, 48 k-points): 3.3 min on 16 vCPUs (AMD EPYC).", "r²SCAN DFPT permittivity and Born charges with their ground state (12 atoms, 48 k-points, further k-points of its own for the field's response): 34 s on 16 vCPUs (AMD EPYC).", "r²SCAN+rVV10 single point with band energies, 4 runs (12 atoms, 36 k-points): from 6 s (bands at 7 k-points) to 17 s (bands at 189 k-points) on 16 vCPUs (AMD EPYC), summing to 39 s.", "Together these used 73 vCPU-minutes."]}}